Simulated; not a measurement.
{"material": "amorphous Sb₅₀Se₅₀", "family": "infrared chalcogenide glasses", "design": {"base": "Se", "second": "Sb", "second_percent": 50, "third": null, "third_percent": 0, "fourth": null, "fourth_percent": 0}, "nominal_atomic_percent": {"Sb": 50.0, "Se": 50.0}, "method": "One cell of this glass, which learned potentials quenched from the melt and DFT then relaxed. One cell's values scatter about the glass's. The melts were cooled under a load, which was chosen to bring six trial glasses near their measured densities. So fast a quench leaves more disorder than a real glass has, and the composition may really crystallise or unmix. VASP then calculated the cells in r²SCAN+rVV10 at one k-point, without spin. A cell counts as relaxed if no force is over 0.15 eV/Å. A learned potential proposes how the ions follow a strain or a field, and directions in which it slides are pinned. That can leave one cell's modulus a fifth too high. The moduli are Voigt's averages, an upper bound. Neighbours are counted within 0.4 Å of the sum of their covalent radii but not across four-membered rings, and their means are over the atoms. The mean bond length averages each kind of bond's median. The formation energy is from the elements' crystals and molecules, whose runs had their own cutoff and k-meshes, with no correction. The electrons' responses are plain r²SCAN's. The spectrum is of independent electrons on a finer mesh, with the empty bands raised by HSE06's shift. Tauc's line is fitted where α is 100,000 to 400,000 per cm. The index is at 1550 nm, from that spectrum alone. The index leaves out the defects' absorption, below the Tauc gap or under 0.25 eV in r²SCAN. A nearly gapless cell's index can be a fifth from the others'.", "check_against_measurements": {"summary": "Against measurements on chalcogenide films and glasses, this method's mean error, and its root-mean-square error in a change, were: density 3% low and 4% (32 cases, and 1 with no value); Young's modulus 14% low and 20% (32 cases); index 7% high and 11% (18 cases); dielectric constant κ 4% high and 24% (8 cases, and 2 with no value); Tauc gap 22% low and 29% (27 cases). Over amorphous materials of all sorts, they were 1% high and 2% for 50 bond lengths, and 1% high and 13% for 53 coordination numbers. Between like materials the Tauc gap did no better than predicting no change. There were too few cases to judge dielectric constant κ. No formation energy or thermal conductivity was compared.", "properties": {"density": {"bar": "met", "least_change_taken_as_resolved": "10%"}, "Young's modulus": {"bar": "missed, with an error in a change of 20%, against a bar of 13% and 44% for predicting no change", "least_change_taken_as_resolved": "22%"}, "refractive index": {"bar": "missed, with an error in a change of 11%, against a bar of 3.5% and 22% for predicting no change", "least_change_taken_as_resolved": "13%"}, "mean bond length": {"bar": "missed, with an error in a change of 2.7% among films, against a bar of 2% and 22% for predicting no change", "least_change_taken_as_resolved": "4%"}, "mean coordination number": {"bar": "missed, with an error in a change of 13% (15% among films), against a bar of 10% and 69% for predicting no change", "least_change_taken_as_resolved": "17%"}}, "failed": {"Tauc gap, between like materials": "an error in a change of 29%, against a bar of 9% and 24% for predicting no change"}}, "atoms_in_the_cell": {"Sb": 50, "Se": 50}, "density_g_per_cm3": 5.388, "youngs_modulus_gpa": 21.611, "mean_coordination": 2.6, "mean_bond_length_angstrom": 2.695, "formation_energy_ev_per_atom": -0.133, "bulk_modulus_gpa": 17.579, "shear_modulus_gpa": 8.343, "failures": [], "structure_from_the_learned_potential": {"cubic_cell_side_angstrom": 14.417, "positions_angstrom": {"Sb": [[6.913, 12.909, 6.966], [3.99, 7.652, 12.661], [8.013, 2.15, 12.392], [4.788, 4.887, 5.941], [5.175, 8.96, 0.507], [1.551, 3.317, 2.167], [7.869, 1.996, 4.487], [8.847, 11.094, 3.618], [10.526, 13.996, 6.035], [6.703, 5.434, 2.629], [14.274, 8.803, 8.438], [10.5, 3.672, 7.018], [13.806, 5.285, 12.081], [2.963, 12.525, 6.244], [9.361, 7.869, 7.576], [11.803, 7.498, 9.083], [8.302, 1.046, 7.185], [12.503, 10.573, 3.96], [3.203, 7.323, 1.85], [5.644, 5.622, 9.417], [2.5, 10.598, 10.142], [10.338, 8.199, 11.626], [1.379, 13.533, 12.252], [0.837, 9.774, 4.409], [4.345, 1.231, 12.606], [12.841, 1.674, 10.76], [9.563, 5.324, 14.022], [11.997, 13.098, 0.452], [13.618, 7.232, 0.944], [12.615, 4.675, 8.768], [10.291, 4.708, 10.551], [3.555, 11.309, 0.135], [13.959, 7.533, 5.862], [5.282, 10.955, 10.54], [13.599, 1.009, 14.325], [5.141, 9.957, 4.007], [0.077, 4.63, 5.725], [5.338, 5.287, 13.7], [1.352, 10.661, 12.79], [8.583, 11.616, 12.308], [14.209, 13.317, 7.659], [10.611, 2.777, 3.582], [10.505, 11.367, 9.025], [4.634, 1.992, 4.285], [0.872, 14.192, 3.107], [2.69, 4.979, 9.414], [8.278, 13.936, 1.279], [2.168, 2.071, 9.46], [4.671, 14.347, 2.123], [10.158, 7.575, 2.488]], "Se": [[11.584, 8.266, 5.083], [2.145, 5.805, 6.955], [13.663, 13.391, 5.133], [11.613, 9.532, 1.586], [1.064, 6.644, 10.61], [10.619, 13.918, 2.545], [5.246, 12.302, 12.779], [0.204, 1.818, 7.878], [13.301, 13.528, 11.432], [13.278, 10.756, 7.079], [8.632, 9.295, 9.656], [8.602, 5.569, 8.648], [0.748, 5.569, 3.379], [5.302, 3.388, 8.024], [6.935, 12.775, 4.335], [5.538, 7.052, 7.28], [2.525, 0.656, 0.906], [9.578, 2.281, 10.18], [7.516, 8.922, 4.26], [0.751, 2.56, 11.635], [11.679, 5.577, 1.616], [7.47, 4.982, 12.172], [8.43, 3.82, 1.466], [6.011, 1.612, 0.079], [11.994, 1.884, 5.692], [5.928, 8.465, 11.111], [12.941, 7.768, 12.825], [9.36, 11.317, 6.699], [4.5, 10.447, 6.534], [7.432, 4.588, 5.062], [7.843, 11.368, 1.18], [3.62, 3.822, 12.428], [1.957, 2.227, 4.586], [9.289, 13.981, 13.258], [4.052, 7.58, 4.274], [13.543, 2.171, 2.256], [4.589, 3.961, 2.41], [0.769, 5.341, 14.287], [4.58, 0.046, 6.688], [2.997, 12.526, 3.606], [8.664, 7.645, 0.219], [11.82, 2.45, 13.112], [14.119, 12.182, 1.67], [11.037, 10.617, 12.272], [10.953, 5.064, 4.865], [11.698, 13.923, 8.378], [1.485, 9.307, 1.873], [6.238, 1.295, 10.776], [2.607, 13.239, 9.931], [8.748, 12.98, 10.066]]}}, "structure_relaxed_by_dft": {"cubic_cell_side_angstrom": 14.57, "positions_angstrom": {"Sb": [[6.8, 13.067, 7.297], [3.972, 7.654, 12.955], [8.383, 2.014, 12.563], [4.921, 5.2, 5.925], [5.223, 9.043, 0.57], [1.689, 3.435, 2.242], [8.185, 1.369, 4.292], [8.633, 11.61, 3.755], [10.558, 13.998, 6.144], [6.748, 5.789, 2.647], [14.465, 8.496, 7.691], [10.737, 3.496, 7.208], [14.209, 5.426, 12.276], [2.878, 12.723, 6.446], [9.861, 7.467, 7.522], [12.256, 7.447, 9.217], [8.333, 1.033, 7.151], [12.695, 11.08, 3.59], [3.194, 7.503, 2.016], [5.496, 5.497, 9.506], [2.292, 10.739, 10.292], [9.367, 8.561, 11.715], [1.357, 13.605, 12.487], [0.631, 9.843, 4.372], [4.545, 1.203, 12.787], [13.191, 1.576, 10.834], [9.581, 5.53, 14.195], [12.236, 13.489, 0.3], [13.81, 7.295, 0.949], [12.808, 4.616, 9.016], [10.484, 4.679, 10.729], [3.725, 11.437, 0.044], [13.524, 7.55, 5.083], [5.147, 10.779, 10.48], [13.95, 1.232, 14.479], [5.053, 10.275, 4.173], [0.345, 3.953, 5.752], [5.465, 5.274, 13.845], [1.387, 10.719, 13.018], [8.769, 11.272, 12.589], [14.193, 13.071, 7.843], [10.592, 3.014, 3.706], [10.434, 11.313, 9.157], [5.32, 2.134, 4.305], [0.839, 14.465, 3.306], [2.598, 4.938, 9.411], [8.683, 0.004, 1.262], [2.35, 1.913, 9.382], [4.822, 0.053, 2.19], [10.33, 7.887, 2.539]], "Se": [[11.344, 8.993, 5.042], [1.957, 5.676, 7.018], [13.808, 13.455, 5.32], [11.851, 9.694, 1.405], [1.346, 6.779, 10.758], [11.012, 14.297, 2.465], [5.414, 12.1, 12.71], [0.372, 1.623, 7.872], [13.485, 13.556, 11.558], [13.088, 10.671, 7.269], [8.647, 9.188, 9.168], [8.832, 5.393, 8.801], [0.839, 5.526, 3.65], [5.41, 3.448, 7.887], [6.555, 12.919, 4.686], [5.435, 7.185, 7.577], [2.556, 0.734, 1.145], [9.866, 2.185, 10.379], [7.478, 9.302, 4.217], [1.018, 2.251, 11.653], [11.779, 5.79, 1.822], [7.541, 5.355, 12.334], [8.446, 4.102, 1.52], [6.096, 1.554, 0.226], [12.117, 1.857, 5.604], [5.709, 8.324, 11.131], [12.971, 7.596, 13.046], [9.292, 11.61, 6.803], [4.32, 10.567, 6.698], [7.422, 5.344, 5.063], [7.696, 12.138, 1.366], [3.857, 3.754, 12.473], [2.068, 2.263, 4.683], [9.63, 14.357, 13.366], [4.019, 7.835, 4.436], [13.756, 2.422, 2.188], [4.813, 4.02, 2.525], [0.985, 5.448, 14.518], [4.519, 0.059, 6.99], [2.92, 12.857, 3.823], [8.783, 7.889, 0.204], [12.273, 2.648, 13.109], [14.317, 12.461, 1.626], [11.192, 10.404, 12.139], [10.902, 5.174, 5.247], [11.748, 13.96, 8.5], [1.503, 9.511, 1.903], [6.49, 1.11, 11.047], [2.651, 13.39, 10.189], [8.579, 12.685, 10.383]]}}, "run_times": ["melt and quench on a learned NEP in LAMMPS, and an anneal on PET-MAD-S 1.6, 6 runs (100 atoms): 675 to 1,226 s each on 4 vCPUs (AMD EPYC, Intel Xeon).", "r²SCAN+rVV10 relaxation in VASP, 5 runs (100 atoms): 433 to 1,209 s each on 16 vCPUs (AMD EPYC, Intel Xeon).", "r²SCAN response to a field in VASP, 2 runs (100 atoms): 1,464 to 2,997 s each on 16 vCPUs (AMD EPYC, Intel Xeon).", "r²SCAN+rVV10 force constants in VASP, 2 runs (100 atoms): 423 to 739 s each on 16 vCPUs (AMD EPYC, Intel Xeon).", "r²SCAN+rVV10 elastic constants in VASP, 5 runs (100 atoms): 713 to 1,429 s each on 16 vCPUs (AMD EPYC, Intel Xeon).", "HSE06 levels in VASP, 3 runs (100 atoms): 148 to 236 s each on 16 vCPUs (AMD EPYC, Intel Xeon).", "r²SCAN optical spectrum in VASP, 3 runs (100 atoms): 549 to 749 s each on 16 vCPUs (AMD EPYC, Intel Xeon).", "r²SCAN response to a field in VASP, with no result: 5,948 s on 16 vCPUs (AMD EPYC)."]}